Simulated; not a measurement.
{"material": "Cu₂Sb on SiGe(001)", "family": "metallic compounds on silicon and germanium", "design": {"semiconductor": "SiGe", "face": "(001)", "contact": "Cu2Sb"}, "name": "Cu₂Sb on SiGe(001)", "semiconductor": "SiGe", "semiconductor_face": "(001)", "contact": "Cu2Sb", "contact_structure": "relaxed from COD 9008317", "contact_space_group": "P4/nmm", "spin": "none, so any magnetic order is left out", "terminating_element": null, "segregated_element": null, "method": "Periodic cells of alternating semiconductor and contact, each with two interfaces and its own orientation of the contact, which takes the strain. The learned potential PET-MAD chose each cell's endings and arrangement. Our DFT code then relaxed all but the semiconductor's middle in r²SCAN (PAW, 480 eV). A barrier joins r²SCAN's Fermi level to the bulk's HSE06 band edges through the electrostatic potential in that middle, with spin–orbit coupling in the valence edge. It and the interface energy are means of the cell's two interfaces. The interface energy is against the bulk semiconductor and the strained contact, whose strain energy is the learned potential's, at the chemical potentials given, which are in the middle of any range that is left free, and against the pure element for any added atoms. That with no reservoir has each cell at the potentials that favour it least, of those that the two crystals allow. A relaxation has settled once its forces are under 0.12 eV/Å and the next step promises under 0.03 eV, or once they are under 0.35 eV/Å and two steps have gained under 0.03 eV.", "check_against_measurements": {"summary": "This method failed its comparison with measurements on such contacts. Against published barriers of 12 compound contacts on Si and Ge, half of them sputtered nitrides and most with one reading, it was 0.30 eV off (root mean square). The difference between two contacts was 0.36 eV off, which is worse than the 0.26 eV of predicting none, and had the right sign in only 7 of 18 pairs that differ by 0.2 eV or more. Three of the nitrides, including the worst miss, had an amorphous layer at the interface, which the calculation lacks, but it fails without them too. SiGe and interface energies are unchecked. So these values are this method's, and aren't known to be a real contact's.", "properties": {}}, "notes": ["every interface is clean and at 0 K; the search lets the outer 3 to 4 Å of each crystal mix, which for a reactive metal can take up most or all of the contact, as that may be only 11 Å thick", "the search is short and can miss the lowest arrangement, and the barriers have no image lowering or band bending", "the k-mesh is shifted to leave out the zone's centre, so states at a band's very edge aren't sampled; a negative barrier means that the Fermi level lies in the band, and its size is rough", "VASP supplied the band edges' small steps from the k-mesh to the true extrema, and the spin–orbit shift", "SiGe is an ordered crystal, which stands for the alloy with equal parts"], "caution": "Some of these results are doubtful; see the notes after them.", "electron_barrier_eV": 0.75, "hole_barrier_eV": 0.29, "hse06_band_gap_eV": 1.03, "interface_energy_J_per_m2": 0.64, "interface_energy_with_no_reservoir_J_per_m2": 0.65, "values_are": "means over the cells", "cells_without_a_result": 0, "barrier_standard_error_eV": 0.12, "barrier_standard_error_is": "from the difference between a cell's two interfaces", "chemical_potentials_against_the_elements_eV": {"Si": 0.01, "Ge": 0.01, "Cu": 0.03, "Sb": 0.03}, "cells": [{"contact_face": "(001)", "contact_strains_percent": [-2.1, -2.1], "area_angstrom2": 61.5, "formula": "Cu33Ge40Sb20Si36", "electron_barrier_eV": 0.64, "hole_barrier_eV": 0.39, "interface_energy_J_per_m2": 0.44, "rough_electron_barriers_at_the_semiconductors_upper_and_lower_faces_from_the_field_in_its_middle_eV": [0.29, 0.99], "k_mesh": [4, 4, 1], "largest_force_eV_per_angstrom": 0.045, "relaxation_settled": true, "thickest_mixed_layer_angstrom": 0.0, "contact_atoms": 53, "contact_atoms_over_3.6_angstrom_from_the_semiconductors": 43, "structure_from_the_learned_potential": {"lattice_angstrom": [[7.841, 0.0, 0.0], [0.0, 7.841, 0.0], [1.965, -0.022, 41.428]], "species": ["Cu", "Cu", "Cu", "Cu", "Cu", "Cu", "Cu", "Cu", "Sb", "Sb", "Cu", "Cu", "Cu", "Cu", "Sb", "Sb", "Ge", "Ge", "Ge", "Ge", "Si", "Si", "Si", "Si", "Ge", "Ge", "Ge", "Ge", "Si", "Si", "Si", "Si", "Ge", "Ge", "Ge", "Ge", "Si", "Si", "Si", "Si", "Ge", "Ge", "Ge", "Ge", "Si", "Si", "Si", "Si", "Ge", "Ge", "Ge", "Ge", "Si", "Si", "Si", "Si", "Ge", "Ge", "Ge", "Ge", "Si", "Si", "Si", "Si", "Ge", "Ge", "Ge", "Ge", "Si", "Si", "Si", "Si", "Ge", "Ge", "Ge", "Ge", "Si", "Si", "Si", "Si", "Ge", "Ge", "Ge", "Ge", "Si", "Si", "Si", "Si", "Ge", "Ge", "Ge", "Ge", "Sb", "Sb", "Sb", "Sb", "Cu", "Sb", "Sb", "Cu", "Cu", "Sb", "Sb", "Cu", "Cu", "Cu", "Cu", "Cu", "Cu", "Cu", "Cu", "Cu", "Cu", "Cu", "Cu", "Cu", "Cu", "Sb", "Sb", "Sb", "Sb", "Sb", "Sb", "Sb", "Sb", "Cu", "Cu", "Cu", "Cu"], "cartesian_positions_angstrom": [[5.883, 5.893, -17.312], [1.964, 5.893, -17.312], [3.923, 0.074, -17.262], [3.922, 3.867, -17.258], [7.843, 3.867, -17.26], [7.844, 0.074, -17.264], [1.964, 1.968, -17.222], [5.884, 1.968, -17.222], [7.846, 5.894, -15.53], [3.925, 5.894, -15.528], [1.965, 3.913, -15.479], [1.965, 0.028, -15.478], [5.886, 3.913, -15.479], [5.886, 0.028, -15.478], [3.928, 1.971, -15.32], [7.848, 1.971, -15.321], [1.962, 7.193, -13.144], [1.961, 4.585, -13.144], [5.882, 7.193, -13.144], [5.881, 4.585, -13.144], [7.843, 7.73, -11.836], [3.922, 7.73, -11.836], [7.841, 4.048, -11.837], [3.92, 4.048, -11.836], [7.841, 1.967, -10.572], [3.921, 1.968, -10.57], [3.922, 5.888, -10.302], [7.842, 5.888, -10.304], [1.96, 1.966, -9.126], [5.882, 1.966, -9.126], [5.882, 5.885, -8.951], [1.96, 5.885, -8.951], [1.961, 3.887, -7.641], [5.881, 0.042, -7.643], [5.881, 3.887, -7.641], [1.962, 0.042, -7.643], [3.92, 3.904, -6.246], [3.921, 0.019, -6.246], [-0.0, 3.904, -6.247], [0.0, 0.019, -6.247], [3.921, 5.881, -4.852], [3.921, 1.96, -4.852], [0.0, 5.881, -4.852], [0.0, 1.96, -4.852], [5.881, 1.96, -3.465], [5.881, 5.881, -3.465], [1.96, 1.96, -3.465], [1.96, 5.881, -3.465], [5.881, 3.921, -2.079], [5.881, 0.0, -2.079], [1.96, 3.921, -2.079], [1.96, 0.0, -2.079], [0.0, 0.0, -0.693], [0.0, 3.921, -0.693], [3.921, 0.0, -0.693], [3.921, 3.921, -0.693], [0.0, 1.96, 0.693], [0.0, 5.881, 0.693], [3.921, 1.96, 0.693], [3.921, 5.881, 0.693], [1.96, 5.881, 2.079], [1.96, 1.96, 2.079], [5.881, 5.881, 2.079], [5.881, 1.96, 2.079], [1.96, 0.0, 3.465], [1.96, 3.921, 3.465], [5.881, 0.0, 3.465], [5.881, 3.921, 3.465], [3.921, 3.921, 4.852], [3.921, 0.0, 4.852], [7.841, 3.921, 4.852], [7.841, 0.0, 4.852], [3.924, 5.877, 6.243], [3.924, 1.962, 6.242], [7.837, 5.877, 6.242], [7.837, 1.962, 6.242], [1.959, 1.942, 7.623], [1.959, 5.89, 7.623], [5.88, 1.984, 7.643], [5.88, 5.85, 7.644], [5.88, 7.837, 8.98], [1.96, 3.915, 8.981], [1.96, 7.836, 9.039], [5.88, 3.916, 9.099], [3.957, 7.835, 10.4], [7.802, 7.836, 10.399], [3.848, 3.914, 10.444], [0.07, 3.914, 10.445], [0.014, 5.896, 11.8], [3.902, 5.894, 11.8], [3.901, 1.932, 11.802], [0.012, 1.932, 11.802], [5.876, 2.274, 13.49], [5.877, 5.556, 13.489], [1.958, 6.376, 13.541], [1.956, 1.448, 13.543], [5.882, 7.834, 14.608], [3.896, 3.913, 16.089], [0.027, 3.913, 16.088], [1.963, 1.963, 16.211], [1.961, 5.857, 16.213], [0.046, 7.829, 16.235], [3.877, 7.828, 16.236], [5.884, 1.987, 16.239], [5.885, 5.835, 16.237], [7.845, 5.833, 17.993], [7.846, 1.983, 17.985], [3.92, 5.833, 17.993], [3.918, 1.983, 17.984], [5.882, 3.914, 17.95], [5.88, 7.824, 18.012], [1.96, 3.914, 17.967], [1.96, 7.824, 18.06], [7.84, 3.907, 19.634], [7.827, 7.828, 19.637], [3.922, 3.907, 19.634], [3.935, 7.827, 19.637], [5.882, 5.855, 19.88], [5.881, 1.963, 19.857], [1.961, 5.854, 19.886], [1.961, 1.964, 19.864], [0.006, 3.891, 22.296], [0.006, 7.849, 22.291], [3.93, 3.891, 22.296], [3.931, 7.849, 22.291], [5.89, 5.867, 22.534], [5.89, 1.951, 22.504], [1.969, 5.869, 22.535], [1.97, 1.949, 22.505]]}, "structure_relaxed_in_r2scan": {"lattice_angstrom": [[7.841, 0.0, 0.0], [0.0, 7.841, 0.0], [1.964, -0.015, 41.365]], "species": ["Cu", "Cu", "Cu", "Cu", "Cu", "Cu", "Cu", "Cu", "Sb", "Sb", "Cu", "Cu", "Cu", "Cu", "Sb", "Sb", "Ge", "Ge", "Ge", "Ge", "Si", "Si", "Si", "Si", "Ge", "Ge", "Ge", "Ge", "Si", "Si", "Si", "Si", "Ge", "Ge", "Ge", "Ge", "Si", "Si", "Si", "Si", "Ge", "Ge", "Ge", "Ge", "Si", "Si", "Si", "Si", "Ge", "Ge", "Ge", "Ge", "Si", "Si", "Si", "Si", "Ge", "Ge", "Ge", "Ge", "Si", "Si", "Si", "Si", "Ge", "Ge", "Ge", "Ge", "Si", "Si", "Si", "Si", "Ge", "Ge", "Ge", "Ge", "Si", "Si", "Si", "Si", "Ge", "Ge", "Ge", "Ge", "Si", "Si", "Si", "Si", "Ge", "Ge", "Ge", "Ge", "Sb", "Sb", "Sb", "Sb", "Cu", "Sb", "Sb", "Cu", "Cu", "Sb", "Sb", "Cu", "Cu", "Cu", "Cu", "Cu", "Cu", "Cu", "Cu", "Cu", "Cu", "Cu", "Cu", "Cu", "Cu", "Sb", "Sb", "Sb", "Sb", "Sb", "Sb", "Sb", "Sb", "Cu", "Cu", "Cu", "Cu"], "cartesian_positions_angstrom": [[5.88, 5.892, -17.266], [1.968, 5.892, -17.266], [3.924, 0.08, -17.262], [3.924, 3.856, -17.251], [7.844, 3.858, -17.256], [7.844, 0.078, -17.259], [1.971, 1.966, -17.192], [5.878, 1.966, -17.192], [7.845, 5.888, -15.473], [3.925, 5.892, -15.476], [1.958, 3.91, -15.51], [1.958, 0.025, -15.516], [5.89, 3.91, -15.51], [5.89, 0.025, -15.516], [3.924, 1.967, -15.284], [7.845, 1.969, -15.283], [1.959, 7.196, -13.153], [1.959, 4.573, -13.152], [5.886, 7.196, -13.153], [5.886, 4.573, -13.152], [7.843, 7.74, -11.832], [3.922, 7.744, -11.842], [7.843, 4.034, -11.831], [3.922, 4.03, -11.84], [7.842, 1.965, -10.557], [3.922, 1.966, -10.561], [3.922, 5.886, -10.318], [7.843, 5.886, -10.309], [1.962, 1.964, -9.121], [5.881, 1.964, -9.121], [5.881, 5.886, -8.954], [1.964, 5.886, -8.954], [1.962, 3.887, -7.643], [5.881, 0.041, -7.642], [5.881, 3.887, -7.643], [1.962, 0.041, -7.642], [3.921, 3.905, -6.248], [3.921, 0.018, -6.248], [0.001, 3.905, -6.249], [0.0, 0.017, -6.249], [3.921, 5.881, -4.852], [3.921, 1.96, -4.852], [0.0, 5.881, -4.852], [0.0, 1.96, -4.852], [5.881, 1.96, -3.465], [5.881, 5.881, -3.465], [1.96, 1.96, -3.465], [1.96, 5.881, -3.465], [5.881, 3.921, -2.079], [5.881, 0.0, -2.079], [1.96, 3.921, -2.079], [1.96, 0.0, -2.079], [0.0, 0.0, -0.693], [0.0, 3.921, -0.693], [3.921, 0.0, -0.693], [3.921, 3.921, -0.693], [0.0, 1.96, 0.693], [0.0, 5.881, 0.693], [3.921, 1.96, 0.693], [3.921, 5.881, 0.693], [1.96, 5.881, 2.079], [1.96, 1.96, 2.079], [5.881, 5.881, 2.079], [5.881, 1.96, 2.079], [1.96, 0.0, 3.465], [1.96, 3.921, 3.465], [5.881, 0.0, 3.465], [5.881, 3.921, 3.465], [3.921, 3.921, 4.852], [3.921, 0.0, 4.852], [7.841, 3.921, 4.852], [7.841, 0.0, 4.852], [3.924, 5.878, 6.25], [3.924, 1.962, 6.25], [7.838, 5.878, 6.25], [7.839, 1.962, 6.25], [1.961, 1.946, 7.639], [1.96, 5.892, 7.639], [5.881, 1.983, 7.653], [5.881, 5.856, 7.654], [5.881, 7.84, 9.001], [1.961, 3.919, 9.004], [1.961, 7.84, 9.065], [5.882, 3.919, 9.113], [3.959, 7.839, 10.432], [7.804, 7.839, 10.432], [3.856, 3.918, 10.467], [0.065, 3.918, 10.468], [0.009, 5.896, 11.836], [3.912, 5.896, 11.836], [3.911, 1.939, 11.839], [0.008, 1.939, 11.84], [5.88, 2.266, 13.543], [5.881, 5.568, 13.538], [1.96, 6.356, 13.565], [1.96, 1.471, 13.567], [5.883, 7.837, 14.666], [3.883, 3.916, 16.044], [0.044, 3.917, 16.044], [1.964, 1.967, 16.213], [1.964, 5.854, 16.21], [0.076, 7.826, 16.202], [3.85, 7.825, 16.202], [5.885, 1.986, 16.252], [5.885, 5.835, 16.246], [7.853, 5.829, 17.966], [7.852, 1.992, 17.963], [3.917, 5.829, 17.965], [3.917, 1.992, 17.962], [5.884, 3.915, 17.906], [5.884, 7.828, 17.948], [1.964, 3.914, 17.937], [1.963, 7.825, 18.031], [7.846, 3.915, 19.609], [7.819, 7.823, 19.599], [3.924, 3.915, 19.609], [3.949, 7.823, 19.599], [5.885, 5.851, 19.843], [5.884, 1.966, 19.817], [1.965, 5.862, 19.863], [1.964, 1.957, 19.836], [0.012, 3.906, 22.27], [0.007, 7.842, 22.258], [3.922, 3.906, 22.271], [3.926, 7.842, 22.258], [5.888, 5.864, 22.505], [5.888, 1.961, 22.45], [1.967, 5.876, 22.511], [1.967, 1.951, 22.458]]}}, {"contact_face": "(001)", "contact_strains_percent": [-2.1, -2.1], "area_angstrom2": 76.9, "formula": "Cu56Ge45Sb30Si40", "electron_barrier_eV": 0.81, "hole_barrier_eV": 0.22, "interface_energy_J_per_m2": 0.69, "k_mesh": [4, 4, 1], "largest_force_eV_per_angstrom": 0.032, "relaxation_settled": true, "thickest_mixed_layer_angstrom": 0.0, "contact_atoms": 86, "contact_atoms_over_3.6_angstrom_from_the_semiconductors": 71, "structure_from_the_learned_potential": {"lattice_angstrom": [[3.921, 7.841, 0.0], [-7.841, 3.921, 0.0], [-2.572, -0.99, 42.754]], "species": ["Cu", "Cu", "Cu", "Cu", "Cu", "Cu", "Cu", "Cu", "Cu", "Cu", "Cu", "Cu", "Sb", "Sb", "Cu", "Sb", "Cu", "Sb", "Sb", "Ge", "Ge", "Ge", "Ge", "Ge", "Si", "Si", "Si", "Si", "Si", "Ge", "Ge", "Ge", "Ge", "Ge", "Si", "Si", "Si", "Si", "Si", "Ge", "Ge", "Ge", "Ge", "Ge", "Si", "Si", "Si", "Si", "Si", "Ge", "Ge", "Ge", "Ge", "Ge", "Si", "Si", "Si", "Si", "Si", "Ge", "Ge", "Ge", "Ge", "Ge", "Si", "Si", "Si", "Si", "Si", "Ge", "Ge", "Ge", "Ge", "Ge", "Si", "Si", "Si", "Si", "Si", "Ge", "Ge", "Ge", "Ge", "Ge", "Si", "Si", "Si", "Si", "Si", "Ge", "Ge", "Ge", "Ge", "Ge", "Si", "Si", "Si", "Si", "Si", "Ge", "Ge", "Ge", "Ge", "Ge", "Sb", "Sb", "Cu", "Sb", "Cu", "Sb", "Sb", "Cu", "Cu", "Cu", "Cu", "Cu", "Cu", "Cu", "Cu", "Cu", "Cu", "Cu", "Cu", "Cu", "Cu", "Cu", "Sb", "Sb", "Sb", "Sb", "Sb", "Sb", "Sb", "Sb", "Sb", "Sb", "Cu", "Cu", "Cu", "Cu", "Cu", "Cu", "Cu", "Cu", "Cu", "Cu", "Cu", "Cu", "Cu", "Cu", "Cu", "Cu", "Cu", "Cu", "Cu", "Cu", "Sb", "Sb", "Sb", "Sb", "Sb", "Sb", "Sb", "Sb", "Sb", "Sb", "Cu", "Cu", "Cu", "Cu", "Cu"], "cartesian_positions_angstrom": [[-0.152, 6.269, -14.621], [0.256, 8.988, -14.61], [-3.102, 6.681, -14.597], [-3.392, 3.915, -14.528], [-2.726, 9.437, -14.532], [-0.618, 3.542, -14.504], [-6.091, 4.289, -14.489], [-1.044, 0.763, -14.482], [-5.732, 7.108, -14.475], [2.527, 5.906, -14.447], [-1.44, 7.814, -13.11], [0.929, 4.807, -12.775], [-4.834, 2.591, -12.794], [-1.814, 5.179, -12.806], [-4.598, 5.528, -12.736], [0.499, 1.964, -12.724], [-3.71, 11.061, -12.699], [1.266, 7.487, -12.632], [-4.134, 8.254, -12.543], [-3.913, 10.158, -10.483], [0.099, 5.161, -10.418], [-3.996, 5.32, -10.395], [-3.991, 2.78, -10.226], [0.056, 2.628, -10.16], [-1.941, 5.756, -9.142], [-1.999, 2.018, -9.088], [2.017, 5.828, -9.081], [-2.013, 9.866, -9.045], [-5.841, 5.879, -8.931], [-1.929, 7.8, -7.765], [1.912, 7.834, -7.726], [-1.958, 3.916, -7.586], [-5.776, 7.858, -7.585], [-5.967, 3.915, -7.557], [-0.018, 7.84, -6.286], [-3.946, 3.922, -6.231], [-3.829, 7.838, -6.242], [-0.087, 0.005, -6.234], [0.038, 3.922, -6.243], [-3.921, 1.96, -4.852], [-3.921, 5.881, -4.852], [-3.921, 9.802, -4.852], [0.0, 1.96, -4.852], [0.0, 5.881, -4.852], [1.96, 5.881, -3.465], [-1.96, 1.96, -3.465], [-1.96, 5.881, -3.465], [-1.96, 9.802, -3.465], [-5.881, 5.881, -3.465], [1.96, 7.841, -2.079], [-1.96, 3.921, -2.079], [-1.96, 7.841, -2.079], [-5.881, 3.921, -2.079], [1.96, 3.921, -2.079], [-3.921, 7.841, -0.693], [0.0, 0.0, -0.693], [0.0, 3.921, -0.693], [0.0, 7.841, -0.693], [-3.921, 3.921, -0.693], [-3.921, 9.802, 0.693], [0.0, 1.96, 0.693], [0.0, 5.881, 0.693], [-3.921, 1.96, 0.693], [-3.921, 5.881, 0.693], [-1.96, 5.881, 2.079], [-1.96, 9.802, 2.079], [-5.881, 5.881, 2.079], [1.96, 5.881, 2.079], [-1.96, 1.96, 2.079], [-1.96, 7.841, 3.465], [-5.881, 3.921, 3.465], [1.96, 3.921, 3.465], [1.96, 7.841, 3.465], [-1.96, 3.921, 3.465], [0.0, 3.921, 4.852], [0.0, 7.841, 4.852], [-3.921, 3.921, 4.852], [-3.921, 7.841, 4.852], [0.0, 0.0, 4.852], [-0.007, 5.877, 6.24], [-3.892, 1.955, 6.247], [-3.922, 5.877, 6.241], [-3.926, 9.804, 6.241], [-0.012, 1.966, 6.256], [-1.944, 9.76, 7.598], [-5.885, 5.933, 7.627], [1.945, 5.946, 7.634], [-1.964, 5.781, 7.638], [-1.955, 1.969, 7.699], [-5.833, 3.918, 8.919], [-1.96, 7.748, 8.948], [1.916, 4.013, 9.021], [1.98, 7.863, 9.111], [-1.938, 3.884, 9.182], [-3.925, 7.88, 10.329], [-7.713, 3.875, 10.384], [-0.06, 7.798, 10.425], [-3.989, 3.911, 10.496], [0.05, 3.971, 10.6], [-0.852, 9.746, 11.572], [-4.596, 5.959, 11.608], [0.713, 1.887, 11.706], [-3.39, 9.759, 11.737], [-0.325, 5.957, 11.955], [1.493, 6.01, 14.029], [-1.681, 3.609, 14.094], [-3.61, 9.668, 14.104], [-3.961, 6.723, 14.114], [-1.317, 6.394, 14.133], [-0.693, 9.267, 14.194], [-7.219, 4.677, 14.209], [-0.054, 4.836, 15.84], [-5.176, 8.378, 15.811], [0.351, 7.554, 15.846], [-2.03, 10.786, 15.842], [2.993, 7.264, 15.843], [-2.408, 8.064, 15.837], [-2.79, 5.222, 15.902], [-5.533, 5.668, 15.886], [-3.181, 2.583, 15.969], [-0.508, 2.205, 15.967], [-3.972, 6.845, 17.518], [1.49, 6.031, 17.52], [-0.838, 9.189, 17.54], [-7.139, 4.494, 17.511], [-1.623, 3.744, 17.577], [-1.252, 6.478, 17.733], [-3.613, 9.598, 17.68], [1.876, 8.772, 17.754], [-4.417, 4.105, 17.756], [1.137, 3.332, 17.747], [-3.978, 6.86, 20.19], [1.5, 6.069, 20.194], [-0.858, 9.211, 20.201], [-7.127, 4.5, 20.188], [-1.639, 3.718, 20.208], [-1.24, 6.47, 20.385], [-3.594, 9.603, 20.366], [1.886, 8.812, 20.391], [-4.385, 4.117, 20.388], [1.117, 3.323, 20.384], [-2.424, 8.036, 22.05], [3.069, 7.245, 22.045], [-3.218, 2.545, 22.054], [-5.555, 5.676, 22.045], [-0.07, 4.894, 22.047], [-2.819, 5.289, 22.049], [-5.157, 8.425, 22.042], [0.32, 7.639, 22.052], [-2.03, 10.78, 22.053], [-0.462, 2.146, 22.044], [-3.99, 6.854, 23.715], [1.506, 6.067, 23.708], [-0.855, 9.207, 23.724], [-7.129, 4.503, 23.712], [-1.647, 3.712, 23.705], [-1.248, 6.46, 23.896], [-3.596, 9.601, 23.902], [1.89, 8.814, 23.899], [-4.386, 4.117, 23.919], [1.109, 3.325, 23.883], [-4.022, 6.865, 26.368], [1.517, 6.099, 26.37], [-0.813, 9.228, 26.373], [-7.176, 4.492, 26.377], [-1.605, 3.705, 26.346], [-1.18, 6.451, 26.543], [-3.597, 9.567, 26.568], [1.883, 8.816, 26.588], [-4.38, 4.106, 26.602], [1.061, 3.352, 26.53]]}, "structure_relaxed_in_r2scan": {"lattice_angstrom": [[3.921, 7.841, 0.0], [-7.841, 3.921, 0.0], [-2.592, -1.005, 42.749]], "species": ["Cu", "Cu", "Cu", "Cu", "Cu", "Cu", "Cu", "Cu", "Cu", "Cu", "Cu", "Cu", "Sb", "Sb", "Cu", "Sb", "Cu", "Sb", "Sb", "Ge", "Ge", "Ge", "Ge", "Ge", "Si", "Si", "Si", "Si", "Si", "Ge", "Ge", "Ge", "Ge", "Ge", "Si", "Si", "Si", "Si", "Si", "Ge", "Ge", "Ge", "Ge", "Ge", "Si", "Si", "Si", "Si", "Si", "Ge", "Ge", "Ge", "Ge", "Ge", "Si", "Si", "Si", "Si", "Si", "Ge", "Ge", "Ge", "Ge", "Ge", "Si", "Si", "Si", "Si", "Si", "Ge", "Ge", "Ge", "Ge", "Ge", "Si", "Si", "Si", "Si", "Si", "Ge", "Ge", "Ge", "Ge", "Ge", "Si", "Si", "Si", "Si", "Si", "Ge", "Ge", "Ge", "Ge", "Ge", "Si", "Si", "Si", "Si", "Si", "Ge", "Ge", "Ge", "Ge", "Ge", "Sb", "Sb", "Cu", "Sb", "Cu", "Sb", "Sb", "Cu", "Cu", "Cu", "Cu", "Cu", "Cu", "Cu", "Cu", "Cu", "Cu", "Cu", "Cu", "Cu", "Cu", "Cu", "Sb", "Sb", "Sb", "Sb", "Sb", "Sb", "Sb", "Sb", "Sb", "Sb", "Cu", "Cu", "Cu", "Cu", "Cu", "Cu", "Cu", "Cu", "Cu", "Cu", "Cu", "Cu", "Cu", "Cu", "Cu", "Cu", "Cu", "Cu", "Cu", "Cu", "Sb", "Sb", "Sb", "Sb", "Sb", "Sb", "Sb", "Sb", "Sb", "Sb", "Cu", "Cu", "Cu", "Cu", "Cu"], "cartesian_positions_angstrom": [[-0.121, 6.274, -14.62], [0.279, 9.008, -14.598], [-3.093, 6.69, -14.606], [-3.37, 3.95, -14.516], [-2.73, 9.465, -14.528], [-0.611, 3.56, -14.493], [-6.081, 4.32, -14.493], [-1.027, 0.748, -14.472], [-5.714, 7.104, -14.479], [2.542, 5.902, -14.444], [-1.43, 7.839, -13.114], [0.949, 4.79, -12.775], [-4.808, 2.626, -12.784], [-1.762, 5.23, -12.774], [-4.596, 5.54, -12.73], [0.498, 1.974, -12.702], [-3.673, 11.066, -12.702], [1.272, 7.47, -12.618], [-4.11, 8.238, -12.515], [-3.912, 10.16, -10.471], [0.071, 5.13, -10.359], [-4.006, 5.313, -10.379], [-3.999, 2.775, -10.196], [0.052, 2.612, -10.131], [-1.965, 5.768, -9.114], [-2.003, 2.007, -9.064], [2.004, 5.823, -9.075], [-2.017, 9.855, -9.017], [-5.839, 5.869, -8.915], [-1.937, 7.798, -7.742], [1.913, 7.826, -7.717], [-1.972, 3.923, -7.574], [-5.789, 7.854, -7.579], [-5.974, 3.915, -7.544], [-0.018, 7.838, -6.277], [-3.954, 3.919, -6.222], [-3.842, 7.838, -6.237], [-0.088, 0.003, -6.226], [0.032, 3.92, -6.239], [-3.921, 1.96, -4.852], [-3.921, 5.881, -4.852], [-3.921, 9.802, -4.852], [0.0, 1.96, -4.852], [0.0, 5.881, -4.852], [1.96, 5.881, -3.465], [-1.96, 1.96, -3.465], [-1.96, 5.881, -3.465], [-1.96, 9.802, -3.465], [-5.881, 5.881, -3.465], [1.96, 7.841, -2.079], [-1.96, 3.921, -2.079], [-1.96, 7.841, -2.079], [-5.881, 3.921, -2.079], [1.96, 3.921, -2.079], [-3.921, 7.841, -0.693], [0.0, 0.0, -0.693], [0.0, 3.921, -0.693], [0.0, 7.841, -0.693], [-3.921, 3.921, -0.693], [-3.921, 9.802, 0.693], [0.0, 1.96, 0.693], [0.0, 5.881, 0.693], [-3.921, 1.96, 0.693], [-3.921, 5.881, 0.693], [-1.96, 5.881, 2.079], [-1.96, 9.802, 2.079], [-5.881, 5.881, 2.079], [1.96, 5.881, 2.079], [-1.96, 1.96, 2.079], [-1.96, 7.841, 3.465], [-5.881, 3.921, 3.465], [1.96, 3.921, 3.465], [1.96, 7.841, 3.465], [-1.96, 3.921, 3.465], [0.0, 3.921, 4.852], [0.0, 7.841, 4.852], [-3.921, 3.921, 4.852], [-3.921, 7.841, 4.852], [0.0, 0.0, 4.852], [-0.007, 5.878, 6.233], [-3.892, 1.956, 6.243], [-3.921, 5.877, 6.238], [-3.926, 9.804, 6.238], [-0.012, 1.969, 6.252], [-1.943, 9.763, 7.591], [-5.884, 5.936, 7.619], [1.943, 5.944, 7.622], [-1.961, 5.794, 7.626], [-1.954, 1.972, 7.687], [-5.846, 3.922, 8.91], [-1.96, 7.755, 8.938], [1.918, 4.012, 9.006], [1.978, 7.867, 9.087], [-1.946, 3.895, 9.163], [-3.921, 7.897, 10.308], [-7.73, 3.872, 10.368], [-0.046, 7.804, 10.401], [-3.99, 3.925, 10.48], [0.045, 3.984, 10.57], [-0.843, 9.752, 11.55], [-4.606, 5.983, 11.574], [0.711, 1.896, 11.654], [-3.371, 9.767, 11.714], [-0.337, 5.97, 11.928], [1.492, 6.005, 14.023], [-1.661, 3.59, 14.104], [-3.611, 9.657, 14.085], [-3.952, 6.744, 14.096], [-1.318, 6.416, 14.122], [-0.697, 9.265, 14.19], [-7.226, 4.679, 14.184], [-0.056, 4.845, 15.83], [-5.159, 8.377, 15.808], [0.335, 7.542, 15.849], [-2.051, 10.763, 15.849], [3.012, 7.246, 15.846], [-2.41, 8.064, 15.851], [-2.765, 5.232, 15.893], [-5.518, 5.645, 15.859], [-3.189, 2.597, 15.964], [-0.503, 2.191, 15.965], [-3.979, 6.841, 17.5], [1.505, 6.025, 17.512], [-0.829, 9.184, 17.531], [-7.128, 4.49, 17.495], [-1.604, 3.741, 17.559], [-1.251, 6.464, 17.757], [-3.6, 9.592, 17.723], [1.882, 8.761, 17.741], [-4.397, 4.114, 17.752], [1.122, 3.327, 17.737], [-3.959, 6.863, 20.17], [1.496, 6.055, 20.187], [-0.866, 9.215, 20.19], [-7.134, 4.497, 20.179], [-1.645, 3.71, 20.192], [-1.238, 6.459, 20.401], [-3.598, 9.606, 20.402], [1.882, 8.819, 20.375], [-4.388, 4.12, 20.378], [1.115, 3.307, 20.376], [-2.416, 8.032, 22.062], [3.063, 7.254, 22.042], [-3.226, 2.544, 22.048], [-5.542, 5.681, 22.043], [-0.069, 4.879, 22.043], [-2.826, 5.292, 22.052], [-5.153, 8.416, 22.044], [0.319, 7.648, 22.048], [-2.02, 10.787, 22.049], [-0.464, 2.143, 22.04], [-3.98, 6.863, 23.729], [1.506, 6.07, 23.691], [-0.858, 9.219, 23.734], [-7.127, 4.509, 23.692], [-1.653, 3.708, 23.689], [-1.235, 6.449, 23.9], [-3.585, 9.607, 23.909], [1.879, 8.811, 23.913], [-4.39, 4.128, 23.933], [1.106, 3.328, 23.887], [-4.016, 6.854, 26.373], [1.511, 6.096, 26.346], [-0.828, 9.226, 26.378], [-7.185, 4.48, 26.349], [-1.612, 3.709, 26.33], [-1.19, 6.449, 26.544], [-3.611, 9.57, 26.589], [1.868, 8.815, 26.599], [-4.378, 4.099, 26.608], [1.057, 3.341, 26.525]]}}, {"contact_face": "(100)", "contact_strains_percent": [-2.1, -2.8], "area_angstrom2": 92.2, "formula": "Cu56Ge60Sb28Si55", "electron_barrier_eV": 0.78, "hole_barrier_eV": 0.25, "interface_energy_J_per_m2": 0.78, "rough_electron_barriers_at_the_semiconductors_upper_and_lower_faces_from_the_field_in_its_middle_eV": [0.7, 0.87], "k_mesh": [4, 2, 1], "largest_force_eV_per_angstrom": 0.07, "relaxation_settled": true, "thickest_mixed_layer_angstrom": 0.0, "contact_atoms": 84, "contact_atoms_over_3.6_angstrom_from_the_semiconductors": 59, "structure_from_the_learned_potential": {"lattice_angstrom": [[7.841, 0.0, 0.0], [0.0, 11.762, 0.0], [3.766, -3.742, 41.821]], "species": ["Sb", "Sb", "Sb", "Sb", "Cu", "Cu", "Cu", "Cu", "Cu", "Cu", "Cu", "Cu", "Cu", "Cu", "Cu", "Cu", "Cu", "Cu", "Cu", "Cu", "Sb", "Sb", "Sb", "Sb", "Ge", "Ge", "Ge", "Ge", "Ge", "Ge", "Si", "Si", "Si", "Si", "Si", "Si", "Ge", "Ge", "Ge", "Ge", "Ge", "Ge", "Si", "Si", "Si", "Si", "Si", "Si", "Ge", "Ge", "Ge", "Ge", "Ge", "Ge", "Si", "Si", "Si", "Si", "Si", "Si", "Ge", "Ge", "Ge", "Ge", "Ge", "Ge", "Si", "Si", "Si", "Si", "Si", "Si", "Ge", "Ge", "Ge", "Ge", "Ge", "Ge", "Si", "Si", "Si", "Si", "Si", "Si", "Ge", "Ge", "Ge", "Ge", "Ge", "Ge", "Si", "Si", "Si", "Si", "Si", "Si", "Ge", "Ge", "Ge", "Ge", "Ge", "Ge", "Si", "Si", "Si", "Si", "Si", "Si", "Ge", "Ge", "Ge", "Ge", "Ge", "Ge", "Si", "Si", "Si", "Si", "Si", "Si", "Ge", "Ge", "Ge", "Ge", "Ge", "Ge", "Si", "Si", "Si", "Si", "Si", "Si", "Ge", "Ge", "Ge", "Ge", "Ge", "Ge", "Si", "Cu", "Cu", "Cu", "Sb", "Sb", "Cu", "Cu", "Sb", "Sb", "Cu", "Cu", "Cu", "Cu", "Cu", "Cu", "Cu", "Cu", "Cu", "Cu", "Cu", "Sb", "Sb", "Sb", "Sb", "Sb", "Sb", "Sb", "Sb", "Cu", "Cu", "Cu", "Cu", "Cu", "Cu", "Cu", "Cu", "Sb", "Sb", "Sb", "Sb", "Cu", "Cu", "Cu", "Cu", "Cu", "Cu", "Cu", "Cu", "Sb", "Sb", "Sb", "Sb", "Cu", "Cu", "Cu", "Cu", "Cu", "Cu", "Cu", "Cu"], "cartesian_positions_angstrom": [[4.1, 9.399, -17.414], [0.178, 9.4, -17.417], [4.031, 3.56, -17.463], [0.11, 3.558, -17.464], [0.141, 0.178, -17.49], [4.066, 0.178, -17.489], [4.147, 6.079, -17.281], [0.225, 6.078, -17.289], [6.002, 1.773, -17.453], [6.08, 7.616, -17.455], [2.159, 7.618, -17.469], [2.082, 1.769, -17.436], [0.12, 1.756, -15.597], [4.044, 1.756, -15.597], [0.2, 7.689, -15.435], [4.118, 7.691, -15.429], [5.987, 3.38, -15.495], [2.066, 3.377, -15.488], [6.06, 9.228, -15.451], [2.138, 9.232, -15.459], [6.018, 11.761, -15.411], [2.096, 11.765, -15.398], [6.081, 5.977, -15.226], [2.16, 5.972, -15.239], [1.963, 8.057, -13.391], [5.884, 8.057, -13.383], [1.955, 3.268, -13.131], [5.876, 3.269, -13.136], [5.871, 0.769, -12.892], [1.95, 0.769, -12.884], [7.84, 7.839, -11.97], [3.916, 7.839, -11.97], [7.837, 3.797, -11.822], [3.918, 3.797, -11.821], [3.912, 0.103, -11.693], [7.83, 0.103, -11.693], [3.918, 5.863, -10.548], [7.84, 5.863, -10.549], [7.84, 9.775, -10.491], [3.919, 9.775, -10.49], [0.008, 1.994, -10.237], [3.931, 1.994, -10.236], [5.88, 5.88, -9.116], [1.958, 5.88, -9.116], [1.958, 9.794, -9.075], [5.88, 9.794, -9.075], [5.889, 1.98, -8.898], [1.968, 1.98, -8.901], [5.88, 7.829, -7.683], [1.96, 7.829, -7.684], [5.882, 11.727, -7.615], [1.962, 11.728, -7.616], [1.962, 3.977, -7.611], [5.882, 3.978, -7.611], [3.921, -0.015, -6.232], [3.921, 3.943, -6.23], [3.92, 7.838, -6.269], [0.0, -0.015, -6.233], [0.001, 3.943, -6.231], [-0.001, 7.838, -6.27], [3.921, 1.96, -4.852], [3.921, 5.881, -4.852], [3.921, 9.802, -4.852], [0.0, 1.96, -4.852], [0.0, 5.881, -4.852], [0.0, 9.802, -4.852], [5.881, 9.802, -3.465], [5.881, 1.96, -3.465], [5.881, 5.881, -3.465], [1.96, 9.802, -3.465], [1.96, 1.96, -3.465], [1.96, 5.881, -3.465], [5.881, 0.0, -2.079], [5.881, 3.921, -2.079], [5.881, 7.841, -2.079], [1.96, 0.0, -2.079], [1.96, 3.921, -2.079], [1.96, 7.841, -2.079], [0.0, 7.841, -0.693], [0.0, 0.0, -0.693], [0.0, 3.921, -0.693], [3.921, 7.841, -0.693], [3.921, 0.0, -0.693], [3.921, 3.921, -0.693], [0.0, 9.802, 0.693], [0.0, 1.96, 0.693], [0.0, 5.881, 0.693], [3.921, 9.802, 0.693], [3.921, 1.96, 0.693], [3.921, 5.881, 0.693], [1.96, 5.881, 2.079], [1.96, 9.802, 2.079], [1.96, 1.96, 2.079], [5.881, 5.881, 2.079], [5.881, 9.802, 2.079], [5.881, 1.96, 2.079], [1.96, 7.841, 3.465], [1.96, 0.0, 3.465], [1.96, 3.921, 3.465], [5.881, 7.841, 3.465], [5.881, 0.0, 3.465], [5.881, 3.921, 3.465], [3.921, 3.921, 4.852], [3.921, 7.841, 4.852], [3.921, 0.0, 4.852], [7.841, 3.921, 4.852], [7.841, 7.841, 4.852], [7.841, 0.0, 4.852], [3.93, 5.89, 6.246], [3.918, 9.789, 6.265], [3.924, 1.959, 6.221], [7.831, 5.89, 6.246], [7.844, 9.789, 6.266], [7.837, 1.959, 6.221], [1.96, 1.956, 7.586], [5.88, 1.96, 7.606], [1.96, 5.899, 7.617], [5.88, 5.908, 7.666], [1.96, 9.772, 7.678], [5.88, 9.752, 7.672], [1.962, 3.916, 8.948], [1.96, 0.027, 8.996], [5.88, 11.757, 8.985], [5.883, 3.914, 8.995], [1.96, 7.797, 9.092], [5.881, 7.824, 9.159], [0.024, 3.987, 10.352], [3.899, 3.987, 10.351], [-0.007, 0.025, 10.377], [3.926, 0.023, 10.379], [3.88, 7.776, 10.561], [0.039, 7.777, 10.562], [3.894, 2.03, 11.701], [0.025, 2.03, 11.702], [0.172, 9.868, 11.792], [3.744, 9.865, 11.792], [3.88, 5.758, 11.943], [0.04, 5.76, 11.943], [5.878, 9.911, 12.87], [1.957, 10.6, 13.253], [5.882, 5.471, 13.246], [1.959, 5.518, 13.382], [5.879, 2.164, 13.526], [1.959, 1.663, 13.487], [3.986, 4.091, 13.971], [-0.064, 4.086, 13.973], [1.96, 8.06, 14.288], [5.881, 7.795, 14.425], [3.992, 9.815, 14.368], [7.766, 9.813, 14.369], [5.877, 11.561, 14.496], [1.963, 3.633, 15.252], [5.882, 3.967, 15.646], [1.955, 9.868, 16.171], [3.885, 8.088, 16.196], [0.033, 8.086, 16.196], [5.879, 9.749, 16.328], [7.843, 2.524, 16.242], [3.927, 2.52, 16.239], [3.742, 5.438, 16.222], [0.179, 5.437, 16.222], [3.899, 11.647, 16.27], [0.015, 11.651, 16.267], [5.884, 7.959, 18.292], [5.883, 2.23, 18.091], [1.963, 8.04, 18.227], [1.963, 2.217, 18.116], [5.882, 5.369, 17.935], [5.881, 11.396, 18.239], [1.959, 5.44, 18.271], [1.96, 11.384, 18.238], [0.007, 3.913, 18.423], [-0.018, 9.776, 18.213], [3.913, 3.914, 18.419], [3.938, 9.776, 18.216], [7.843, 5.678, 20.363], [7.845, 11.553, 20.257], [3.9, 5.678, 20.361], [3.937, 11.554, 20.258], [5.872, 3.95, 20.176], [5.893, 9.808, 20.302], [1.952, 3.882, 20.275], [1.973, 9.807, 20.262], [0.002, 8.247, 20.288], [-0.027, 2.35, 20.383], [3.943, 8.247, 20.29], [3.935, 2.35, 20.38], [5.888, 8.03, 22.342], [5.879, 2.169, 22.303], [1.966, 8.045, 22.302], [1.96, 2.144, 22.334], [5.878, 5.433, 22.295], [5.879, 11.364, 22.346], [1.957, 5.452, 22.325], [1.96, 11.345, 22.313], [0.006, 3.89, 22.43], [-0.005, 9.808, 22.341], [3.909, 3.891, 22.426], [3.93, 9.807, 22.341]]}, "structure_relaxed_in_r2scan": {"lattice_angstrom": [[7.841, 0.0, 0.0], [0.0, 11.762, 0.0], [3.751, -3.736, 41.79]], "species": ["Sb", "Sb", "Sb", "Sb", "Cu", "Cu", "Cu", "Cu", "Cu", "Cu", "Cu", "Cu", "Cu", "Cu", "Cu", "Cu", "Cu", "Cu", "Cu", "Cu", "Sb", "Sb", "Sb", "Sb", "Ge", "Ge", "Ge", "Ge", "Ge", "Ge", "Si", "Si", "Si", "Si", "Si", "Si", "Ge", "Ge", "Ge", "Ge", "Ge", "Ge", "Si", "Si", "Si", "Si", "Si", "Si", "Ge", "Ge", "Ge", "Ge", "Ge", "Ge", "Si", "Si", "Si", "Si", "Si", "Si", "Ge", "Ge", "Ge", "Ge", "Ge", "Ge", "Si", "Si", "Si", "Si", "Si", "Si", "Ge", "Ge", "Ge", "Ge", "Ge", "Ge", "Si", "Si", "Si", "Si", "Si", "Si", "Ge", "Ge", "Ge", "Ge", "Ge", "Ge", "Si", "Si", "Si", "Si", "Si", "Si", "Ge", "Ge", "Ge", "Ge", "Ge", "Ge", "Si", "Si", "Si", "Si", "Si", "Si", "Ge", "Ge", "Ge", "Ge", "Ge", "Ge", "Si", "Si", "Si", "Si", "Si", "Si", "Ge", "Ge", "Ge", "Ge", "Ge", "Ge", "Si", "Si", "Si", "Si", "Si", "Si", "Ge", "Ge", "Ge", "Ge", "Ge", "Ge", "Si", "Cu", "Cu", "Cu", "Sb", "Sb", "Cu", "Cu", "Sb", "Sb", "Cu", "Cu", "Cu", "Cu", "Cu", "Cu", "Cu", "Cu", "Cu", "Cu", "Cu", "Sb", "Sb", "Sb", "Sb", "Sb", "Sb", "Sb", "Sb", "Cu", "Cu", "Cu", "Cu", "Cu", "Cu", "Cu", "Cu", "Sb", "Sb", "Sb", "Sb", "Cu", "Cu", "Cu", "Cu", "Cu", "Cu", "Cu", "Cu", "Sb", "Sb", "Sb", "Sb", "Cu", "Cu", "Cu", "Cu", "Cu", "Cu", "Cu", "Cu"], "cartesian_positions_angstrom": [[4.096, 9.426, -17.41], [0.175, 9.429, -17.411], [4.051, 3.582, -17.414], [0.124, 3.58, -17.411], [0.146, 0.204, -17.502], [4.085, 0.2, -17.503], [4.127, 6.096, -17.338], [0.22, 6.093, -17.345], [6.018, 1.798, -17.458], [6.073, 7.625, -17.457], [2.152, 7.634, -17.472], [2.1, 1.79, -17.436], [0.14, 1.736, -15.585], [4.052, 1.737, -15.59], [0.19, 7.671, -15.475], [4.115, 7.676, -15.467], [6.0, 3.357, -15.467], [2.076, 3.369, -15.472], [6.059, 9.223, -15.469], [2.134, 9.221, -15.473], [6.023, 11.753, -15.415], [2.103, 11.746, -15.41], [6.07, 5.962, -15.264], [2.151, 5.971, -15.251], [1.96, 8.058, -13.393], [5.877, 8.053, -13.393], [1.946, 3.252, -13.108], [5.868, 3.248, -13.106], [5.874, 0.76, -12.879], [1.953, 0.764, -12.881], [7.835, 7.83, -11.963], [3.915, 7.831, -11.96], [7.83, 3.806, -11.812], [3.91, 3.805, -11.813], [3.914, 0.087, -11.693], [7.835, 0.087, -11.692], [3.917, 5.858, -10.535], [7.836, 5.859, -10.535], [7.841, 9.768, -10.487], [3.918, 9.769, -10.486], [0.004, 1.993, -10.241], [3.924, 1.993, -10.242], [5.877, 5.879, -9.109], [1.957, 5.879, -9.109], [1.959, 9.792, -9.07], [5.879, 9.793, -9.073], [5.884, 1.974, -8.899], [1.964, 1.973, -8.899], [5.88, 7.828, -7.68], [1.959, 7.828, -7.679], [5.881, 11.726, -7.617], [1.96, 11.726, -7.615], [1.96, 3.973, -7.614], [5.882, 3.974, -7.613], [3.921, -0.017, -6.234], [3.921, 3.941, -6.233], [3.92, 7.837, -6.267], [-0.0, -0.017, -6.233], [0.0, 3.941, -6.233], [-0.001, 7.837, -6.267], [3.921, 1.96, -4.852], [3.921, 5.881, -4.852], [3.921, 9.802, -4.852], [0.0, 1.96, -4.852], [0.0, 5.881, -4.852], [0.0, 9.802, -4.852], [5.881, 9.802, -3.465], [5.881, 1.96, -3.465], [5.881, 5.881, -3.465], [1.96, 9.802, -3.465], [1.96, 1.96, -3.465], [1.96, 5.881, -3.465], [5.881, 0.0, -2.079], [5.881, 3.921, -2.079], [5.881, 7.841, -2.079], [1.96, 0.0, -2.079], [1.96, 3.921, -2.079], [1.96, 7.841, -2.079], [0.0, 7.841, -0.693], [0.0, 0.0, -0.693], [0.0, 3.921, -0.693], [3.921, 7.841, -0.693], [3.921, 0.0, -0.693], [3.921, 3.921, -0.693], [0.0, 9.802, 0.693], [0.0, 1.96, 0.693], [0.0, 5.881, 0.693], [3.921, 9.802, 0.693], [3.921, 1.96, 0.693], [3.921, 5.881, 0.693], [1.96, 5.881, 2.079], [1.96, 9.802, 2.079], [1.96, 1.96, 2.079], [5.881, 5.881, 2.079], [5.881, 9.802, 2.079], [5.881, 1.96, 2.079], [1.96, 7.841, 3.465], [1.96, 0.0, 3.465], [1.96, 3.921, 3.465], [5.881, 7.841, 3.465], [5.881, 0.0, 3.465], [5.881, 3.921, 3.465], [3.921, 3.921, 4.852], [3.921, 7.841, 4.852], [3.921, 0.0, 4.852], [7.841, 3.921, 4.852], [7.841, 7.841, 4.852], [7.841, 0.0, 4.852], [3.933, 5.893, 6.246], [3.922, 9.788, 6.268], [3.926, 1.957, 6.222], [7.831, 5.893, 6.246], [7.842, 9.788, 6.268], [7.837, 1.956, 6.222], [1.961, 1.954, 7.584], [5.882, 1.956, 7.609], [1.962, 5.9, 7.613], [5.882, 5.914, 7.665], [1.962, 9.777, 7.68], [5.882, 9.753, 7.683], [1.962, 3.916, 8.935], [1.963, 0.03, 9.011], [5.883, 11.756, 8.999], [5.883, 3.916, 8.984], [1.963, 7.8, 9.093], [5.883, 7.821, 9.177], [0.027, 3.984, 10.333], [3.898, 3.984, 10.332], [-0.008, 0.022, 10.398], [3.934, 0.022, 10.398], [3.876, 7.782, 10.577], [0.05, 7.783, 10.576], [3.896, 2.041, 11.713], [0.033, 2.041, 11.714], [0.203, 9.866, 11.829], [3.726, 9.865, 11.832], [3.857, 5.745, 11.936], [0.066, 5.746, 11.936], [5.887, 9.914, 12.877], [1.964, 10.622, 13.325], [5.882, 5.473, 13.239], [1.962, 5.54, 13.42], [5.886, 2.144, 13.527], [1.966, 1.652, 13.494], [3.984, 4.086, 13.96], [-0.058, 4.087, 13.959], [1.962, 8.06, 14.312], [5.884, 7.775, 14.421], [4.004, 9.808, 14.379], [7.765, 9.809, 14.38], [5.884, 11.549, 14.513], [1.963, 3.65, 15.229], [5.884, 3.963, 15.622], [1.964, 9.901, 16.167], [3.899, 8.099, 16.213], [0.024, 8.098, 16.214], [5.882, 9.765, 16.305], [7.85, 2.556, 16.231], [3.914, 2.556, 16.232], [3.758, 5.438, 16.222], [0.175, 5.438, 16.219], [3.923, 11.683, 16.298], [0.008, 11.683, 16.299], [5.884, 7.921, 18.266], [5.883, 2.247, 18.037], [1.964, 8.045, 18.191], [1.962, 2.218, 18.052], [5.887, 5.328, 17.931], [5.883, 11.412, 18.225], [1.962, 5.458, 18.253], [1.961, 11.385, 18.22], [0.023, 3.905, 18.439], [-0.023, 9.765, 18.203], [3.904, 3.908, 18.436], [3.948, 9.766, 18.204], [7.838, 5.699, 20.318], [7.841, 11.546, 20.252], [3.91, 5.698, 20.321], [3.921, 11.547, 20.254], [5.877, 3.938, 20.181], [5.883, 9.811, 20.246], [1.955, 3.889, 20.273], [1.964, 9.788, 20.229], [-0.03, 8.27, 20.314], [-0.021, 2.337, 20.4], [3.953, 8.268, 20.313], [3.93, 2.34, 20.398], [5.875, 8.037, 22.332], [5.878, 2.159, 22.308], [1.956, 8.054, 22.287], [1.959, 2.131, 22.332], [5.877, 5.444, 22.262], [5.877, 11.355, 22.29], [1.958, 5.466, 22.299], [1.958, 11.336, 22.259], [0.008, 3.912, 22.376], [-0.014, 9.828, 22.355], [3.902, 3.911, 22.378], [3.922, 9.828, 22.354]]}}], "notes_on_the_results": {"notes": ["at hole barriers under 0.13 eV the Fermi level is inside r²SCAN's own valence band, whose holes may hold the barrier up"]}, "run_times": ["structure search with the learned potential PET-MAD, 3 runs (129 to 199 atoms): 743 to 999 s each on 16 vCPUs (AMD EPYC).", "r²SCAN relaxation in our DFT code, 3 runs (129 to 199 atoms): 111 to 475 s each on 16 vCPUs (AMD EPYC).", "r²SCAN single point in our DFT code (129 atoms): 888 s on 16 vCPUs (AMD EPYC).", "r²SCAN single point in our DFT code, 2 runs (171 to 199 atoms): 149 to 202 s each on 60 vCPUs (AMD EPYC)."]}